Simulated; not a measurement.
{"formula": "Ba5SrIn6", "space_group": "Immm", "property": "Bader charges", "method": {"name": "r²SCAN, with Bader's analysis of the density", "program": "our DFT code", "known_error": "In our tests on over 100 crystals, our DFT code's and VASP's mean charges of an element differed by 0.01 e in the median, and by about 0.3 e at most, in perchlorates, where our DFT code's match a calculation with all the electrons."}, "notes": ["Sites are numbered by element in the order of the structure's list, and are given only where an element's atoms differ by 0.05 e or more.", "A Bader charge is not an oxidation state: in a salt it's usually smaller, and in an alloy it also counts how the atoms share the space.", "Our own script averages the atoms' charges, and gives any maximum of the density on a bond between two like atoms of a non-metal or metalloid to those atoms."], "caution": "Some of these results are doubtful; see the notes after them.", "values": {"mean_charges_e": null}, "structure": {"cell": {"a": 6.066, "b": 8.309, "c": 18.131}, "sites": [["Ba", "2a", 0, 0, 0], ["Ba", "4i", 0, 0, 0.3204], ["Ba", "4j", 0.5, 0, 0.1579], ["Sr", "2d", 0.5, 0, 0.5], ["In", "4h", 0, 0.2077, 0.5], ["In", "8l", 0, 0.2775, 0.1614]], "relaxed_in": "r²SCAN", "starting_structure": "a calculated one from the Alexandria database"}, "ground_state": {"method": "r²SCAN", "program": "our DFT code", "energy_above_hull_meV_per_atom": 41, "magnetic_order": "antiferromagnetic"}, "notes_on_the_results": {"notes": ["A run for this analysis departs from the ground state's: a moment differs by 0.28 μB. So one of the two isn't converged, or they are in different states. For that reason its figures, which follow, don't count as the crystal's values.", "Bader charges, in e, as each element's mean: Ba +1.12, Sr +1.29 and In −1.15.", "Where an element's atoms differ, their charges by site are: In1 −1.12 and In2 −1.17.", "The atoms' regions have mean volumes, in Å³, of: Ba 31.6, Sr 21.9 and In 46.1.", "The remaining notes are on the crystal's structure and ground state.", "Only some starts reach its moments, and DFT often gives such a metal moments that the real one lacks, so this one's may not be real."]}, "run_times": {"this_property": ["Our DFT code, r²SCAN single point with Bader charges, 2 runs (12 atoms, 192 k-points, spin-polarised): 2.5 to 2.6 min each on 16 vCPUs (AMD EPYC)."]}}